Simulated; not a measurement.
{"formula": "Cr3(PO4)2", "space_group": "P2_1/c", "property": "infrared spectrum", "method": {"name": "r²SCAN+U (U = 1 eV on Cr), from the harmonic vibrations at Γ and the Born charges, with those charges from Berry phases, and with the electronic permittivity in PBEsol+U (U = 2.8 eV on Cr)", "program": "dft", "known_error": "In our tests of r²SCAN on 200 measured infrared and Raman lines of 41 crystals, half of the frequencies were within 1.6% and nine in ten within 7%, soft ones worst, but no intensity was compared with a measurement; none of those tests was on a magnet."}, "notes": ["By symmetry, the optical modes are 18Ag + 18Bg, seen in Raman spectra alone; and 20Au + 19Bu, seen in infrared spectra alone.", "Only a few kinds of bond are examined in naming a mode's motion, so it may also stretch others.", "The magnetic order has less symmetry than the atoms, and the modes are averaged over its domains, so any splitting that it causes is left out.", "The lines are at their harmonic, transverse frequencies. Stability away from Γ wasn't calculated. Intensities are areas, averaged over directions and for a mole of the formula as it's written. A relative one has the largest as 100, and is null where symmetry forbids the line. Brackets give the direction of the field that is absorbed. Only the main shares of the kinetic energy are given.", "The remaining notes are on the crystal's structure and ground state.", "In our tests on oxides, the gap in r²SCAN with a U missed measured ones by 0.5 eV on average, and was about as often too wide as too narrow.", "r²SCAN+U can choose the wrong magnetic order, or give one to a crystal that really has none."], "caution": "Some of these results are doubtful; see the notes after them.", "values": {"infrared_active_lines": 39, "strongest_line_cm-1": 954, "its_intensity_km_per_mol": 2028, "total_intensity_km_per_mol": 8407, "highest_polar_longitudinal_frequency_cm-1": 1189, "lines": [{"frequency_cm-1": 74, "symmetry": "Au (∥ b)", "relative_intensity": 0, "raman_active": false, "kinetic_energy": "Cr 62%, O 28%"}, {"frequency_cm-1": 103, "symmetry": "Au (∥ b)", "relative_intensity": 0, "raman_active": false, "kinetic_energy": "Cr 70%, O 23%"}, {"frequency_cm-1": 107, "symmetry": "Bu (⊥ b)", "relative_intensity": 3, "raman_active": false, "kinetic_energy": "Cr 72%, O 24%"}, {"frequency_cm-1": 109, "symmetry": "Ag", "relative_intensity": null, "raman_active": true, "kinetic_energy": "Cr 42%, O 40%, P 17%"}, {"frequency_cm-1": 125, "symmetry": "Ag", "relative_intensity": null, "raman_active": true, "kinetic_energy": "Cr 45%, O 39%, P 16%"}, {"frequency_cm-1": 130, "symmetry": "Bg", "relative_intensity": null, "raman_active": true, "kinetic_energy": "Cr 78%"}, {"frequency_cm-1": 135, "symmetry": "Bu (⊥ b)", "relative_intensity": 0, "raman_active": false, "kinetic_energy": "Cr 73%, O 27%"}, {"frequency_cm-1": 145, "symmetry": "Au (∥ b)", "relative_intensity": 0, "raman_active": false, "kinetic_energy": "Cr 57%, O 35%"}, {"frequency_cm-1": 155, "symmetry": "Au (∥ b)", "relative_intensity": 0, "raman_active": false, "kinetic_energy": "Cr 71%, O 20%"}, {"frequency_cm-1": 156, "symmetry": "Ag", "relative_intensity": null, "raman_active": true, "kinetic_energy": "Cr 43%, O 41%, P 16%"}, {"frequency_cm-1": 157, "symmetry": "Bg", "relative_intensity": null, "raman_active": true, "kinetic_energy": "O 54%, Cr 38%"}, {"frequency_cm-1": 165, "symmetry": "Bu (⊥ b)", "relative_intensity": 0, "raman_active": false, "kinetic_energy": "O 55%, Cr 31%"}, {"frequency_cm-1": 179, "symmetry": "Bu (⊥ b)", "relative_intensity": 5, "raman_active": false, "kinetic_energy": "Cr 64%, O 30%"}, {"frequency_cm-1": 187, "symmetry": "Bg", "relative_intensity": null, "raman_active": true, "kinetic_energy": "O 59%, Cr 35%"}, {"frequency_cm-1": 192, "symmetry": "Au (∥ b)", "relative_intensity": 0, "raman_active": false, "kinetic_energy": "O 67%, Cr 26%"}, {"frequency_cm-1": 204, "symmetry": "Bg", "relative_intensity": null, "raman_active": true, "kinetic_energy": "O 63%, Cr 19%, P 18%", "motion": "shifts PO₄ groups"}, {"frequency_cm-1": 206, "symmetry": "Ag", "relative_intensity": null, "raman_active": true, "kinetic_energy": "O 49%, Cr 33%, P 18%", "motion": "shifts PO₄ groups"}, {"frequency_cm-1": 211, "symmetry": "Au (∥ b)", "relative_intensity": 1, "raman_active": false, "kinetic_energy": "O 68%, Cr 22%"}, {"frequency_cm-1": 214, "symmetry": "Bu (⊥ b)", "relative_intensity": 8, "raman_active": false, "kinetic_energy": "O 68%, Cr 25%"}, {"frequency_cm-1": 222, "symmetry": "Bg", "relative_intensity": null, "raman_active": true, "kinetic_energy": "O 71%, Cr 21%"}, {"frequency_cm-1": 230, "symmetry": "Ag", "relative_intensity": null, "raman_active": true, "kinetic_energy": "O 82%, Cr 17%", "motion": "turns PO₄ groups"}, {"frequency_cm-1": 230, "symmetry": "Au (∥ b)", "relative_intensity": 0, "raman_active": false, "kinetic_energy": "O 80%, Cr 19%", "motion": "turns PO₄ groups"}, {"frequency_cm-1": 239, "symmetry": "Bg", "relative_intensity": null, "raman_active": true, "kinetic_energy": "O 73%, P 21%"}, {"frequency_cm-1": 247, "symmetry": "Ag", "relative_intensity": null, "raman_active": true, "kinetic_energy": "O 69%, Cr 20%"}, {"frequency_cm-1": 267, "symmetry": "Bu (⊥ b)", "relative_intensity": 4, "raman_active": false, "kinetic_energy": "O 64%, Cr 36%", "motion": "turns PO₄ groups"}, {"frequency_cm-1": 270, "symmetry": "Ag", "relative_intensity": null, "raman_active": true, "kinetic_energy": "O 60%, Cr 35%"}, {"frequency_cm-1": 274, "symmetry": "Au (∥ b)", "relative_intensity": 0, "raman_active": false, "kinetic_energy": "Cr 67%, O 32%"}, {"frequency_cm-1": 284, "symmetry": "Bu (⊥ b)", "relative_intensity": 12, "raman_active": false, "kinetic_energy": "Cr 55%, O 42%", "motion": "stretches Cr–O"}, {"frequency_cm-1": 284, "symmetry": "Bg", "relative_intensity": null, "raman_active": true, "kinetic_energy": "O 54%, Cr 25%, P 21%"}, {"frequency_cm-1": 307, "symmetry": "Au (∥ b)", "relative_intensity": 4, "raman_active": false, "kinetic_energy": "Cr 59%, O 33%"}, {"frequency_cm-1": 325, "symmetry": "Bu (⊥ b)", "relative_intensity": 12, "raman_active": false, "kinetic_energy": "Cr 59%, O 40%"}, {"frequency_cm-1": 332, "symmetry": "Bg", "relative_intensity": null, "raman_active": true, "kinetic_energy": "O 45%, Cr 43%"}, {"frequency_cm-1": 341, "symmetry": "Au (∥ b)", "relative_intensity": 9, "raman_active": false, "kinetic_energy": "O 42%, Cr 41%, P 16%", "motion": "stretches Cr–O"}, {"frequency_cm-1": 343, "symmetry": "Ag", "relative_intensity": null, "raman_active": true, "kinetic_energy": "O 60%, Cr 31%", "motion": "stretches Cr–O"}, {"frequency_cm-1": 350, "symmetry": "Bu (⊥ b)", "relative_intensity": 6, "raman_active": false, "kinetic_energy": "O 41%, Cr 36%, P 23%", "motion": "stretches Cr–O"}, {"frequency_cm-1": 394, "symmetry": "Bg", "relative_intensity": null, "raman_active": true, "kinetic_energy": "O 65%, Cr 24%", "motion": "stretches Cr–O"}, {"frequency_cm-1": 396, "symmetry": "Au (∥ b)", "relative_intensity": 0, "raman_active": false, "kinetic_energy": "O 81%", "motion": "bends PO₄ groups"}, {"frequency_cm-1": 397, "symmetry": "Ag", "relative_intensity": null, "raman_active": true, "kinetic_energy": "O 70%, Cr 19%", "motion": "stretches Cr–O"}, {"frequency_cm-1": 402, "symmetry": "Bu (⊥ b)", "relative_intensity": 2, "raman_active": false, "kinetic_energy": "O 67%, Cr 22%", "motion": "stretches Cr–O"}, {"frequency_cm-1": 420, "symmetry": "Bu (⊥ b)", "relative_intensity": 5, "raman_active": false, "kinetic_energy": "O 79%", "motion": "bends PO₄ groups"}, {"frequency_cm-1": 421, "symmetry": "Bg", "relative_intensity": null, "raman_active": true, "kinetic_energy": "O 97%", "motion": "bends PO₄ groups"}, {"frequency_cm-1": 422, "symmetry": "Au (∥ b)", "relative_intensity": 5, "raman_active": false, "kinetic_energy": "O 60%, Cr 31%", "motion": "stretches Cr–O"}, {"frequency_cm-1": 439, "symmetry": "Ag", "relative_intensity": null, "raman_active": true, "kinetic_energy": "O 88%", "motion": "bends PO₄ groups"}, {"frequency_cm-1": 501, "symmetry": "Ag", "relative_intensity": null, "raman_active": true, "kinetic_energy": "O 99%", "motion": "bends PO₄ groups"}, {"frequency_cm-1": 519, "symmetry": "Bg", "relative_intensity": null, "raman_active": true, "kinetic_energy": "O 94%", "motion": "bends PO₄ groups"}, {"frequency_cm-1": 534, "symmetry": "Ag", "relative_intensity": null, "raman_active": true, "kinetic_energy": "O 65%, P 34%", "motion": "bends PO₄ groups"}, {"frequency_cm-1": 538, "symmetry": "Bu (⊥ b)", "relative_intensity": 3, "raman_active": false, "kinetic_energy": "O 83%", "motion": "bends PO₄ groups"}, {"frequency_cm-1": 544, "symmetry": "Bu (⊥ b)", "relative_intensity": 6, "raman_active": false, "kinetic_energy": "O 64%, P 30%", "motion": "bends PO₄ groups"}, {"frequency_cm-1": 553, "symmetry": "Au (∥ b)", "relative_intensity": 0, "raman_active": false, "kinetic_energy": "O 94%", "motion": "bends PO₄ groups"}, {"frequency_cm-1": 563, "symmetry": "Au (∥ b)", "relative_intensity": 5, "raman_active": false, "kinetic_energy": "O 68%, P 25%", "motion": "bends PO₄ groups"}, {"frequency_cm-1": 564, "symmetry": "Bg", "relative_intensity": null, "raman_active": true, "kinetic_energy": "O 70%, P 26%", "motion": "bends PO₄ groups"}, {"frequency_cm-1": 587, "symmetry": "Bu (⊥ b)", "relative_intensity": 21, "raman_active": false, "kinetic_energy": "O 79%, P 19%", "motion": "bends PO₄ groups"}, {"frequency_cm-1": 590, "symmetry": "Ag", "relative_intensity": null, "raman_active": true, "kinetic_energy": "O 74%, P 23%", "motion": "bends PO₄ groups"}, {"frequency_cm-1": 597, "symmetry": "Bg", "relative_intensity": null, "raman_active": true, "kinetic_energy": "O 78%, P 22%", "motion": "bends PO₄ groups"}, {"frequency_cm-1": 605, "symmetry": "Au (∥ b)", "relative_intensity": 18, "raman_active": false, "kinetic_energy": "O 77%, P 21%", "motion": "bends PO₄ groups"}, {"frequency_cm-1": 615, "symmetry": "Au (∥ b)", "relative_intensity": 13, "raman_active": false, "kinetic_energy": "O 82%", "motion": "bends PO₄ groups"}, {"frequency_cm-1": 628, "symmetry": "Ag", "relative_intensity": null, "raman_active": true, "kinetic_energy": "O 85%", "motion": "bends PO₄ groups"}, {"frequency_cm-1": 638, "symmetry": "Bg", "relative_intensity": null, "raman_active": true, "kinetic_energy": "O 90%", "motion": "bends PO₄ groups"}, {"frequency_cm-1": 646, "symmetry": "Bu (⊥ b)", "relative_intensity": 5, "raman_active": false, "kinetic_energy": "O 86%", "motion": "bends PO₄ groups"}, {"frequency_cm-1": 930, "symmetry": "Bu (⊥ b)", "relative_intensity": 23, "raman_active": false, "kinetic_energy": "O 89%", "motion": "stretches P–O"}, {"frequency_cm-1": 931, "symmetry": "Ag", "relative_intensity": null, "raman_active": true, "kinetic_energy": "O 91%", "motion": "stretches P–O"}, {"frequency_cm-1": 934, "symmetry": "Au (∥ b)", "relative_intensity": 2, "raman_active": false, "kinetic_energy": "O 93%", "motion": "stretches P–O"}, {"frequency_cm-1": 935, "symmetry": "Bg", "relative_intensity": null, "raman_active": true, "kinetic_energy": "O 95%", "motion": "stretches P–O"}, {"frequency_cm-1": 954, "symmetry": "Bu (⊥ b)", "relative_intensity": 100, "raman_active": false, "kinetic_energy": "O 61%, P 39%", "motion": "stretches P–O antisymmetrically"}, {"frequency_cm-1": 956, "symmetry": "Ag", "relative_intensity": null, "raman_active": true, "kinetic_energy": "O 62%, P 38%", "motion": "stretches P–O antisymmetrically"}, {"frequency_cm-1": 959, "symmetry": "Au (∥ b)", "relative_intensity": 9, "raman_active": false, "kinetic_energy": "O 59%, P 40%", "motion": "stretches P–O antisymmetrically"}, {"frequency_cm-1": 967, "symmetry": "Bu (⊥ b)", "relative_intensity": 53, "raman_active": false, "kinetic_energy": "O 69%, P 31%", "motion": "stretches P–O antisymmetrically"}, {"frequency_cm-1": 971, "symmetry": "Bg", "relative_intensity": null, "raman_active": true, "kinetic_energy": "O 60%, P 40%", "motion": "stretches P–O antisymmetrically"}, {"frequency_cm-1": 981, "symmetry": "Au (∥ b)", "relative_intensity": 6, "raman_active": false, "kinetic_energy": "O 63%, P 37%", "motion": "stretches P–O antisymmetrically"}, {"frequency_cm-1": 985, "symmetry": "Ag", "relative_intensity": null, "raman_active": true, "kinetic_energy": "O 67%, P 33%", "motion": "stretches P–O antisymmetrically"}, {"frequency_cm-1": 1014, "symmetry": "Bg", "relative_intensity": null, "raman_active": true, "kinetic_energy": "O 64%, P 36%", "motion": "stretches P–O antisymmetrically"}, {"frequency_cm-1": 1114, "symmetry": "Ag", "relative_intensity": null, "raman_active": true, "kinetic_energy": "O 58%, P 42%", "motion": "stretches P–O antisymmetrically"}, {"frequency_cm-1": 1115, "symmetry": "Bu (⊥ b)", "relative_intensity": 9, "raman_active": false, "kinetic_energy": "O 58%, P 42%", "motion": "stretches P–O antisymmetrically"}, {"frequency_cm-1": 1126, "symmetry": "Au (∥ b)", "relative_intensity": 65, "raman_active": false, "kinetic_energy": "O 57%, P 43%", "motion": "stretches P–O antisymmetrically"}, {"frequency_cm-1": 1193, "symmetry": "Bg", "relative_intensity": null, "raman_active": true, "kinetic_energy": "O 55%, P 44%", "motion": "stretches P–O antisymmetrically"}]}, "structure": {"cell": {"a": 4.97, "b": 9.514, "c": 8.099, "beta": 126.84}, "sites": [["Cr", "2a", 0, 0, 0], ["Cr", "4e", 0.2042, 0.1217, 0.6505], ["P", "4e", 0.3421, 0.6814, 0.3496], ["O", "4e", 0.0971, 0.5842, 0.1629], ["O", "4e", 0.2171, 0.6696, 0.817], ["O", "4e", 0.3124, 0.1768, 0.1141], ["O", "4e", 0.3835, 0.6154, 0.5397]], "relaxed_in": "r²SCAN+U (U = 1 eV on Cr)", "starting_structure": "a calculated one from the Materials Project"}, "ground_state": {"method": "r²SCAN+U", "program": "dft", "energy_above_hull_meV_per_atom": 41, "magnetic_order": "antiferromagnetic"}, "notes_on_the_results": {"notes": ["HSE06 gave no electronic permittivity. One of its runs stopped before its end. So PBEsol stood in for HSE06, with a U of 2.8 eV on Cr. In our tests PBEsol+U's value was 8 to 34% above HSE06's in seven magnets, and 81% in one with a narrow gap, so it doesn't compare well with another crystal's in HSE06.", "The Born charges, as means over directions and each element's atoms, are 2.27 for Cr, 3.59 for P and −1.75 for O. A line's dipole needn't follow from the mean Born charges, since their principal values run from 1.61 to 2.74 for Cr and from −2.71 to −0.92 for O.", "The remaining notes are on the crystal's structure and ground state.", "The crystal's relaxation moved far from the starting structure."]}, "run_times": {"this_property": ["r²SCAN+U finite-difference Γ-point phonons with their ground state (52 atoms, 24 k-points, spin-polarised): 3.8 h on 16 vCPUs (AMD EPYC).", "r²SCAN+U single point with Berry-phase polarisation, 79 runs (52 atoms, 45 k-points, spin-polarised): 8.0 to 12 min each on 16 vCPUs (AMD EPYC), summing to 13 h.", "HSE06 single point (52 atoms, 12 k-points, spin-polarised): 63 min on 16 vCPUs (AMD EPYC).", "HSE06 DFPT permittivity and Born charges with their ground state, unfinished (52 atoms, 12 k-points, spin-polarised): 10 h on 32 vCPUs (AMD EPYC).", "PBEsol+U single point, 3 runs (52 atoms, spin-polarised): from 18 s (16 k-points) to 52 s (72 k-points) on 16 vCPUs (AMD EPYC), summing to 88 s.", "PBEsol+U search for the lowest filling of the orbitals (52 atoms, 6 k-points, spin-polarised, light settings): 41 s on 4 vCPUs (AMD EPYC).", "PBEsol+U single point with band energies, 3 runs (52 atoms, 72 k-points, spin-polarised): from 62 s (bands at 9 k-points) to 4.3 min (bands at 70 k-points) on 16 vCPUs (AMD EPYC), summing to 7.4 min.", "PBEsol+U DFPT permittivity and Born charges with their ground state (52 atoms, 24 k-points, 96-point k-mesh for the field's response in a reduced basis, spin-polarised): 9.2 min on 32 vCPUs (AMD EPYC).", "Together these used 610 vCPU-hours."]}}